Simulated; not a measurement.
{"formula": "Ba2TcF8", "space_group": "C2/m", "property": "electric field gradients and quadrupole couplings", "method": {"name": "r²SCAN", "program": "dft", "known_error": "In our tests on 74 crystals, none a known magnet or with a U, 83 quadrupole couplings lay typically 10% from the measured ones, but small ones can be far off, and in four salts with nearly degenerate d orbitals Fe's Mössbauer splittings were mostly 1.6 to 3 times too large."}, "notes": ["The gradients are for atoms at rest. Vzz is the tensor's principal value of largest size. A coupling is the size of eQVzz/h, for the isotope's tabulated quadrupole moment Q (Stone, IAEA, INDC(NDS)-0833, 2021). A site's number counts its element's sites in the structure's order.", "The gradients are those of the magnetic state, whose order, uneven filling of the orbitals or slight distortion can give a site a gradient or an asymmetry that the structure's symmetry forbids. Where it makes a site's atoms differ, the largest is given. An NQR line leaves out the hyperfine field of that order, which would split it.", "The remaining notes are on the crystal's structure and ground state.", "r²SCAN can choose the wrong magnetic order, or give one to a crystal that really has none."], "caution": "The crystal's structure or ground state is in some doubt; see the notes after the results.", "structure": {"cell": {"a": 10.686, "b": 8.011, "c": 4.938, "beta": 109.44}, "sites": [["Ba", "4i", 0.3354, 0, 0.6398], ["Tc", "2a", 0, 0, 0], ["F", "4i", 0.1118, 0, 0.7657], ["F", "4i", 0.4108, 0, 0.1925], ["F", "8j", 0.1179, 0.1689, 0.2412]], "relaxed_in": "r²SCAN", "starting_structure": "a calculated one from the Alexandria database"}, "values": {"sites": {"Ba": {"Vzz_1e21_V_per_m2": 13.6, "asymmetry": 0.19, "Vzz_axis": "along b", "isotope": "137Ba", "quadrupole_coupling_size_MHz": 77.7, "highest_NQR_line_MHz": 39.1}, "Tc": {"Vzz_1e21_V_per_m2": -6.87, "asymmetry": 0.3, "isotope": "99Tc", "quadrupole_coupling_size_MHz": 21.4, "highest_NQR_line_MHz": 3.55}, "F1": {"Vzz_1e21_V_per_m2": 11.2, "asymmetry": 0.09}, "F2": {"Vzz_1e21_V_per_m2": 0.56, "asymmetry": 0.45}, "F3": {"Vzz_1e21_V_per_m2": 11.1, "asymmetry": 0.24}}}, "ground_state": {"method": "r²SCAN", "program": "dft", "energy_above_hull_meV_per_atom": 44, "magnetic_order": "ferromagnetic", "kind_of_order_is_decided_in_this_method": false}, "notes_on_the_results": {"notes": ["The remaining notes are on the crystal's structure and ground state.", "The magnetic order is undecided, since the lowest states are too close to rank with confidence.", "Without a U, the gap in r²SCAN of a compound with moments on an open d shell can be several times too narrow."]}, "run_times": {"this_property": ["r²SCAN single point with electric field gradients (11 atoms, 256 k-points, spin-polarised): 13 s on 16 vCPUs (AMD EPYC)."]}}